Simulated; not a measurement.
{"step": "Ir(cod)(Cp)* → Ir(cyclo[CCH2CH2CHCHCH2CH2CH])(Cp)* + H*", "covered_by": "NH*, 9 in the cell, or 5.6 a nm²", "abbreviations": {"cod": "1,5-cyclooctadiene, C8H12", "Cp": "cyclopentadienyl, C5H5"}, "face": "Ir(111)", "about": "Part of a network of reactions for the thermal atomic layer deposition of Ir on itself. The slab was cut from the crystal at rev-vdW-DF2's lattice (a = 3.859 Å), and is 11.1 Å thick, with its lowest 67% of atoms held. In rev-vdW-DF2's tests of this slab with Cl, CO and an adatom, a finer k-mesh than the energies' moved an energy of adsorption by up to 0.02 eV (1.0%), a wider cell (where the site was the same) by 0.05 eV (2.3%), and more held layers by 0.06 eV (2.9%), where the percentages are of those energies' mean size.", "method": "Plane-wave PAW DFT in our DFT code. rev-vdW-DF2 made the structures and vibrations, from starts that learned potentials proposed, and r²SCAN+rVV10, optB88-vdW and RPBE are single points on those structures. optB88-vdW is close kin to rev-vdW-DF2, so their agreement shows little. RPBE has no dispersion, so it binds large fragments too weakly, to the slab and to each other. A star marks what is adsorbed. Energies are electronic, with no zero-point energy unless they say so. PET-MAD ran with D3 dispersion. The slab is Ir150, with its lowest 100 atoms held, in a cell of 1.61 nm² by 32.5 Å, with a dipole correction. Its k-mesh is 2×2 shifted for structures and 3×3 shifted for energies, which are extrapolated from a Gaussian smearing of 0.2 eV. Each energy had a search for lower electronic states. rev-vdW-DF2's also tested for a magnet, and the other methods have spin only where it found one. In a bond or a structure the slab's atoms are marked (s) and the layer's (l), and z is from the slab's highest atom under the layer alone. Atoms count as bonded within 1.22 times the sum of their covalent radii plus 0.1 Å, and hollows of different stacking aren't told apart. Wavenumbers are with the slab held still, so by the reduced mass the stretch of a bond to one of its atoms is too low, by up to about half where that atom is much the lighter. The layer is held still too, so the stretch of a heavy atom's bond to one of its light atoms can be several times too low. The layer's copies are spectators, and whatever the equation names is added to them. Every structure has that same count, which stay whole on the slab but are arranged anew, and its energy is taken against the layer alone, as its own search arranged it, which needn't be the lowest way. What is added can squeeze the spectators into the rest of a small cell, which can cost more than on a wide face at this coverage. Only a metal atom that is added, bare or in a complex, may bond to spectators, and not if one of its ligands is their like. Any other bond to one counts as another species, and so as another step. Whether such a layer would form, or last at a process's temperature, isn't tested here. Each reactant and product is at its lowest found, in a cell of its own with the whole layer. But Ir(cod)(Cp)* was sought by landing the free molecule, so a lower form may lie behind a barrier. A path may pass through such a form, and the values still count from the given one.", "the_layer_alone_in_rev-vdW-DF2": {"copies_by_their_bonds": {"N to 3 Ir": 9}}, "search": "The learned potential PET-MAD began 18 scans and 40 guesses with the bonds half made, tried tops in 80 further arrangements of the spectators, and refined the lowest. DFT tried 3 of its lowest paths, and a lower one may exist. Moves between sites, of the spectators too, are taken to be faster than the step.", "known_errors": ["Against 15 barriers of small molecules on Ru, Rh, Ir and NiAl, derived from measurements (three are those of functionals that match molecular beams, one of them RPBE), the mean absolute error was 0.41 eV (46% of the mean size) in rev-vdW-DF2, 0.50 (55%) in r²SCAN+rVV10, 0.35 (39%) in optB88-vdW and 0.16 (18%) in RPBE. On average rev-vdW-DF2 put the 7 from the gas 0.56 eV (77%) too low, the 5 splittings on the surface 0.29 eV (31%) too low and the 3 recombinations 0.28 eV (22%) too high. In rev-vdW-DF2, 29 differences between them of over 0.2 eV (0.87 on average) were 58% off, and 86% had the right sign. So rev-vdW-DF2 missed our pass mark (0.2 eV and 25%, with differences under 50% off and 85% right in sign). RPBE met it. Trends between faces are barely tested. No measured case had a halogen, a precursor or a large ligand, or was on Mo or a silicide.", "In all 26 whole reactions that were checked against tabulated enthalpies (of metal halides, carbonyls and RuO₄), all four methods put the way from the gaseous precursor to the film too far uphill, by a mean 1.6 to 1.9 eV a molecule (47% to 57% of the mean size). Their spread doesn't show this error, and how it's shared among the steps is unknown.", "That check is of clean faces. Among spectators only two values were checked, water's binding among O on Ru and CO's barrier to burning among O on Rh (with 0.44 of a layer, against the measured 0.5), and the mean absolute error was 0.18 eV (20% of the mean size) in rev-vdW-DF2, 0.33 (37%) in r²SCAN+rVV10, 0.18 (21%) in optB88-vdW and 0.27 (30%) in RPBE. These are too few for a pass.", "A lower arrangement may exist. A fragment that is no step's reactant has seldom had such a start.", "Of 161 random states and tops on covered faces, a search twice as long from another seed found one lower by over 0.1 eV for 29 (18%), by 1.12 eV at most, and only a higher one for 25. It found one for 1 of the 2 that had none.", "In 14 random cases with no spin in the narrower cells, VASP's r²SCAN+rVV10 gave the saddles' heights over their two ends within 0.008 eV of this program's on average (1.0% of their mean size), and 0.04 eV at worst."], "outcome": "The top is a saddle that was converged on DFT's forces, with a negative curvature along its mode. DFT relaxations from its two sides gave the structures before and after it. Those could stop at 0.05 eV/Å, so either may be a shelf and no true minimum.", "top_above_the_reactants_eV": {"covered": {"rev-vdW-DF2": 1.36, "r²SCAN+rVV10": 1.22, "optB88-vdW": 1.42, "RPBE": 2.09, "range": "0.87 eV, 57% of their mean size (0.20 eV without RPBE)"}, "clean": {"r²SCAN+rVV10": 0.2, "optB88-vdW": 0.62, "RPBE": 1.46}}, "top_above_the_free_molecule_eV": {"covered": {"rev-vdW-DF2": 0.33, "r²SCAN+rVV10": -0.05, "optB88-vdW": 0.19, "RPBE": 2.34, "range": "2.39 eV, 329% of their mean size (0.38 eV without RPBE)", "signs": "differ"}, "clean": {"r²SCAN+rVV10": -1.36, "optB88-vdW": -0.67, "RPBE": 1.96}}, "rise_of_the_top_from_the_clean_face_eV": {"r²SCAN+rVV10": 1.31, "optB88-vdW": 0.85, "RPBE": 0.38, "signs": "agree"}, "rates": {"about": "By transition-state theory, at kT/h over the highest in free energy of the top and the two sides, with no tunnelling, diffusion or count of equivalent paths. Where two fragments meet, a constant is per site, and is to be multiplied by both coverages. The adsorbate's atoms vibrate harmonically on a rigid slab, with imaginary modes and those under 50 cm⁻¹ raised to that, which understates the entropy of what is loosely bound. They leave out the layer's own vibrations and the entropy of its arrangements. The products apart have no energy here, so no rise to them is counted.", "°C": [200, 300, 400], "forward": {"rev-vdW-DF2_zero_point_change_to_the_top_eV": -0.2, "rev-vdW-DF2_prefactor_over_the_top_at_300_°C_per_s": "3.2e+12", "log10_rate_constant_per_s": {"rev-vdW-DF2": [0.1, 2.3, 3.9], "r²SCAN+rVV10": [1.5, 3.5, 4.9], "optB88-vdW": [-0.6, 1.8, 3.5], "RPBE": [-7.7, -4.1, -1.6], "range": [9.2, 7.6, 6.5], "range_without_RPBE": [2.1, 1.7, 1.4]}}, "from_the_gas": {"about": "Of an ideal gas that is trapped at every collision, and then either leaves or takes this step, on 15 sites a nm². It assumes a free way to where the path begins, which may be a ready hole in the layer, so the real chance may be orders of magnitude lower.", "collisions_per_site_and_s_at_10_Pa": [4200.0, 3800.0, 3500.0], "log10_chance_per_collision_if_the_way_in_is_free": {"rev-vdW-DF2": [-7.5, -7.0, -6.6], "r²SCAN+rVV10": [-3.5, -3.7, -3.8], "optB88-vdW": [-6.0, -5.8, -5.5], "RPBE": [-29.0, -24.7, -21.7], "range": [25.5, 21.0, 17.9], "range_without_RPBE": [4.0, 3.3, 2.8]}}}, "in_rev-vdW-DF2": {"apart": {"Ir(cod)(Cp)*": "it lies clear of the slab"}, "along_the_path": {"before": {"eV_against_the_top_on_the_structures_mesh": -0.89, "parting_C2–H3_Å": 1.11, "bonded": "no bond to the slab"}, "top": {"eV_against_the_top_on_the_structures_mesh": 0.0, "parting_C2–H3_Å": 1.7, "bonded": "C to 1 Ir; H to 1 Ir"}, "after": {"eV_against_the_top_on_the_structures_mesh": -0.27, "parting_C2–H3_Å": 2.41, "bonded": "C to 1 Ir; H to 2 Ir"}}, "at_the_top": {"bonds_to_the_slab_Å": {"C2–Ir(s)": [2.23], "H3–Ir(s)": [1.62]}, "own_bonds_Å": {"Ir1–C2": 2.21, "Ir1–C4": 2.12, "C2–C4": 1.44, "C4–C6": 1.53, "C6–C9": 1.53, "Ir1–C12": 2.11, "C9–C12": 1.52, "Ir1–C14": 2.12, "C12–C14": 1.44, "C14–C16": 1.52, "C2–C19": 1.52, "C16–C19": 1.54, "Ir1–C22": 2.26, "Ir1–C24": 2.33, "C22–C24": 1.44, "Ir1–C26": 2.32, "C24–C26": 1.42, "Ir1–C28": 2.22, "C26–C28": 1.44, "Ir1–C30": 2.24, "C22–C30": 1.43, "C28–C30": 1.44}, "bader_charge_e": -0.03, "bader_charges_e": {"Ir1": 0.52, "C2": -0.2, "C4": -0.09, "C6": 0.05, "C9": 0.06, "C12": -0.08, "C14": -0.1, "C16": 0.05, "C19": 0.04, "C22": -0.14, "C24": -0.11, "C26": -0.09, "C28": -0.11, "C30": -0.1}, "work_function_eV": {"the_layer_alone": 3.59, "with_it": 3.36}, "wavenumbers_cm-1": "667i 27 36 49 64 71 106 114 131 156 200 216 255 281 291 303 318 322 337 394 407 449 500 532 568 572 609 681 690 770 779 786 799 806 813 826 839 847 876 882 895 898 936 965 973 978 993 999 1000 1035 1044 1052 1075 1097 1131 1154 1168 1188 1212 1240 1242 1268 1275 1297 1306 1324 1334 1337 1341 1368 1386 1404 1414 1427 1435 1462 1980 2628 2883 2931 2935 2943 2951 2966 2973 2992 3010 3025 3061 3079 3123 3140 3145", "to_the_nearest_spectators_Å": ["H7–H(l) 2.40", "H5–N(l) 2.51", "H20–N(l) 2.67"]}}, "notes": ["Ir(cod)(Cp)* is bound differently on the clean face (C to 1 Ir), so the two faces' values are of unlike states.", "In RPBE the reactant lies above the free molecule at this structure, so barriers and rates from that state mean little there."], "run_times": ["a search for a fragment's layers with the learned potential PET-MAD (200 atoms): 5,851 s on 16 vCPUs (AMD EPYC).", "anneals by molecular dynamics, and relaxations with a learned potential, and not DFT (168 atoms): 184 s on one shared H100.", "relaxations with a learned potential, and not DFT (168 atoms): 2 s on one shared H100.", "rev-vdW-DF2 relaxation of a slab in our DFT code, 5 runs (168 atoms): 226 to 970 s each on 16 vCPUs (AMD EPYC, Intel Xeon).", "a run of our DFT code that needed more memory, 3 runs (168 to 199 atoms): 299 to 340 s each on 16 vCPUs (AMD EPYC, Intel Xeon).", "rev-vdW-DF2 single point on a slab in our DFT code, with a search for lower electronic states, 3 runs (168 to 199 atoms): 844 to 1,170 s each on 32 vCPUs (AMD EPYC).", "a search for a fragment's poses with the learned potential PET-MAD (181 atoms): 1,373 s on 16 vCPUs (AMD EPYC).", "a search for a step's saddles with the learned potential PET-MAD, 2 runs (181 to 199 atoms): 1,805 to 2,002 s each on 16 vCPUs (AMD EPYC, Intel Xeon).", "a search for a fragment's poses among spectators with the learned potential PET-MAD (199 atoms): 1,009 s on 16 vCPUs (Intel Xeon).", "rev-vdW-DF2 search for a saddle and its ends in our DFT code, with the learned potential PET-MAD choosing the steps (199 atoms): 16,787 s on 16 vCPUs (Intel Xeon).", "r²SCAN+rVV10 single point on a slab in our DFT code, with a search for lower electronic states, 2 runs (168 to 199 atoms): 865 to 1,416 s each on 16 vCPUs (AMD EPYC, Intel Xeon).", "optB88-vdW single point on a slab in our DFT code, with a search for lower electronic states, 2 runs (168 to 199 atoms): 259 to 313 s each on 16 vCPUs (AMD EPYC, Intel Xeon).", "RPBE single point on a slab in our DFT code, with a search for lower electronic states, 2 runs (168 to 199 atoms): 267 to 285 s each on 16 vCPUs (AMD EPYC).", "rev-vdW-DF2 single point on a slab in our DFT code, with a search for lower electronic states (168 atoms): 105 s on 16 vCPUs (AMD EPYC).", "rev-vdW-DF2 force constants of an adsorbate by finite differences in our DFT code, 6 runs (199 atoms): 1,742 to 2,503 s each on 16 vCPUs (AMD EPYC, Intel Xeon)."]}